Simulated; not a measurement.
{"formula": "Sc2PtZn16", "space_group": "R3m", "property": "Bader charges", "method": {"name": "r²SCAN, with Bader's analysis of the density", "program": "our DFT code", "known_error": "In our tests on over 100 crystals, our DFT code's and VASP's mean charges of an element differed by 0.01 e in the median, and by about 0.3 e at most, in perchlorates, where our DFT code's match a calculation with all the electrons."}, "notes": ["Sites are numbered by element in the order of the structure's list, and are given only where an element's atoms differ by 0.05 e or more.", "A Bader charge is not an oxidation state: in a salt it's usually smaller, and in an alloy it also counts how the atoms share the space.", "Our own script averages the atoms' charges, and gives any maximum of the density on a bond between two like atoms of a non-metal or metalloid to those atoms.", "Electrons between the atoms, as in an electride, count as an atom's unless the density has a maximum there.", "The values leave out spin–orbit coupling."], "structure": {"cell": {"a": 8.734, "c": 12.868}, "sites": [["Sc", "3a", 0, 0, 0], ["Sc", "3a", 0, 0, 0.3356], ["Pt", "3a", 0, 0, 0.5642], ["Zn", "3a", 0, 0, 0.7681], ["Zn", "9b", 0.1635, 0.8365, 0.1487], ["Zn", "9b", 0.1667, 0.8333, 0.4981], ["Zn", "9b", 0.1738, 0.8262, 0.8473], ["Zn", "18c", 0.0363, 0.3689, 0.3305]], "relaxed_in": "r²SCAN", "starting_structure": "a calculated one from the Alexandria database"}, "values": {"mean_charges_e": {"Sc": 1.55, "Pt": -1.21, "Zn": -0.12}, "charges_of_unlike_sites_e": {"Zn1": 0.02, "Zn2": -0.1, "Zn3": -0.05, "Zn4": -0.22, "Zn5": -0.14}, "mean_basin_volumes_Å3": {"Sc": 12.8, "Pt": 21.5, "Zn": 14.8}}, "ground_state": {"method": "r²SCAN", "program": "our DFT code", "energy_above_hull_meV_per_atom": 14, "magnetic_order": "none"}, "run_times": {"this_property": ["Our DFT code, r²SCAN single point with Bader charges (19 atoms, 400 k-points): 41 s on 16 vCPUs (Intel Xeon)."]}}